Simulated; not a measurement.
{"formula": "Sr2AlUS6", "space_group": "P2_1/c", "property": "effective masses", "method": {"name": "r²SCAN without spin–orbit coupling or phonons, as the bare bands' conductivity masses, averaged over each edge's carriers at 300 K", "program": "The DFT code and BoltzTraP2 26.3.1", "known_error": "We have no test on magnets or on bands as narrow as its holes', whose masses depend strongly on the functional, and whose real carriers often hop as small polarons."}, "notes": ["A carrier's mass is the harmonic mean over directions.", "The distance to the next band is the least at one k-point, among the states within 0.1 eV of the edge.", "The moments are held in their order, which a real crystal may have lost at 300 K. Another order, even of nearly the same energy, can halve or double a heavy mass.", "Values are capped at 50 mₑ. A heavier mass is only rough, and the interpolation's noise can make it far too light.", "In reality an actinide's 5f bands are much changed by spin–orbit coupling and by correlation, which are left out, so the figures for any edge that is made of them are only a rough guide.", "Coordinates of k are in the reciprocal axes of the conventional cell.", "The remaining notes are on the crystal's structure and ground state.", "A partly filled 5f shell has several states in r²SCAN, and a calculation can end in one that is up to 0.1 eV per atom above the lowest, with another gap and another ranking of the magnetic orders.", "The ground state's moments on uranium are the spins alone, without the orbital moments that spin–orbit coupling brings. The real moments on uranium, and their order, may be quite different, or they may vanish.", "r²SCAN puts the filled 5f levels of uranium too high and the empty ones too low, so the real gap may be much wider than r²SCAN's.", "With spin–orbit coupling a gap in r²SCAN is usually too narrow, so it needn't be nearer the real one than the gap without.", "r²SCAN can choose the wrong magnetic order, or give one to a crystal that really has none."], "caution": "Some of these results are doubtful; see the notes after them.", "values": {"electron_mass_mₑ": 2.1, "electron_masses_by_direction_mₑ": {"along b": 1.1, "along a": 2.2, "normal to the ab plane": 12}, "electron_density_of_states_mass_mₑ": 3.0, "effective_density_of_conduction_states_at_300_K_per_cm3": 1.3e+20, "conduction_bottom_at": "zone-boundary point k = (0, 0.5, 0.5)", "distance_to_the_next_conduction_band_of_its_spin_eV": 0.08, "hole_mass_mₑ": "over 50", "hole_masses_by_direction_mₑ": {"at 3° from a": "over 50", "along b": "over 50", "at 3° from the normal to the ab plane": "over 50"}, "hole_density_of_states_mass_mₑ": 23, "effective_density_of_valence_states_at_300_K_per_cm3": 2.8e+21, "valence_top_at": "zone-boundary point k = (0, 0.5, 0.5)", "distance_to_the_next_valence_band_of_its_spin_eV": 0.34}, "structure": {"cell": {"a": 6.769, "b": 7.055, "c": 11.795, "beta": 124.49}, "sites": [["Sr", "4e", 0.2263, 0.0699, 0.7469], ["Al", "2a", 0, 0, 0], ["U", "2d", 0.5, 0, 0.5], ["S", "4e", 0.1463, 0.21, 0.4555], ["S", "4e", 0.2483, 0.6928, 0.4562], ["S", "4e", 0.3267, 0.0154, 0.2399]], "relaxed_in": "r²SCAN", "starting_structure": "a calculated one from the Alexandria database"}, "ground_state": {"method": "r²SCAN", "program": "dft", "energy_above_hull_meV_per_atom": 46, "magnetic_order": "antiferromagnetic"}, "notes_on_the_results": {"notes": ["Holes, whose edge lies at the zone-boundary point k = (0, 0.5, 0.5): 180 mₑ at 3° from a, 1300 along b and 1900 at 3° from the normal to the ab plane, with a harmonic mean of 430. Their density-of-states mass, with all bands and valleys, is 22.9 mₑ. At the edge's own wavevector, the next band of its spin lies 0.55 eV lower. Among the states within 0.1 eV of the edge, that vertical distance falls to about 0.34 eV.", "HSE06 puts the valence top near k = (0.33, 0.33, 0), so the holes' masses may differ from these.", "The gap of these bands, 1.21 eV, is well under HSE06's, 2.31, so their edges may be other states than the real ones, or have other shapes."]}, "run_times": {"this_property": ["r²SCAN single point with band energies, 5 runs (20 atoms, 90 k-points, spin-polarised): from 55 s (bands at 258 k-points) to 68 s (bands at 282 k-points) on 16 vCPUs (Intel Xeon), summing to 5.2 min.", "BoltzTraP2, band interpolation and Boltzmann transport (20 atoms, 12 bands, 573 irreducible k-points): 8 s on 4 vCPUs (AMD EPYC).", "Together these used 83 vCPU-minutes."]}}